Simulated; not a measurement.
{"formula": "KGaNpO5", "space_group": "C2/c", "property": "effective masses", "method": {"name": "r²SCAN without spin–orbit coupling or phonons, as the bare bands' conductivity masses, averaged over each edge's carriers at 300 K", "program": "The DFT code and BoltzTraP2 26.3.1"}, "notes": ["A carrier's mass is the harmonic mean over directions.", "The distance to the next band is the least at one k-point, among the states within 0.1 eV of the edge.", "The moments are held in their order, which a real crystal may have lost at 300 K. Another order, even of nearly the same energy, can halve or double a heavy mass.", "Values are capped at 50 mₑ. A heavier mass is only rough, and the interpolation's noise can make it far too light.", "In reality an actinide's 5f bands are much changed by spin–orbit coupling and by correlation, which are left out, so the figures for any edge that is made of them are only a rough guide.", "The remaining notes are on the crystal's structure and ground state.", "A partly filled 5f shell has several states in r²SCAN, and a calculation can end in one that is up to 0.1 eV per atom above the lowest, with another gap and another ranking of the magnetic orders.", "The ground state's moments on neptunium are the spins alone, without the orbital moments that spin–orbit coupling brings. The real moments on neptunium, and their order, may be quite different, or they may vanish.", "r²SCAN puts the filled 5f levels of neptunium too high and the empty ones too low, so the real gap may be much wider than r²SCAN's, as it was by 1.5 to 2 eV in our tests of three dioxides.", "With spin–orbit coupling a gap in r²SCAN is usually too narrow, so it needn't be nearer the real one than the gap without.", "r²SCAN can choose the wrong magnetic order, or give one to a crystal that really has none."], "caution": "Some of these results are doubtful; see the notes after them.", "values": {"electron_mass_mₑ": 3.1, "electron_masses_by_direction_mₑ": {"at 3° from c": 1.4, "along b": 6.6, "at 3° from the normal to the bc plane": 9.4}, "electron_density_of_states_mass_mₑ": 3.6, "effective_density_of_conduction_states_at_300_K_per_cm3": 1.7e+20, "distance_to_the_next_conduction_band_of_its_spin_eV": 0.0, "hole_mass_mₑ": "over 50", "hole_masses_by_direction_mₑ": {"along c": "over 50", "normal to the bc plane": "over 50", "along b": "over 50"}, "hole_density_of_states_mass_mₑ": 43, "effective_density_of_valence_states_at_300_K_per_cm3": 7.2e+21, "distance_to_the_next_valence_band_of_its_spin_eV": 0.0}, "structure": {"cell": {"a": 7.291, "b": 9.544, "c": 7.936, "beta": 115.84}, "sites": [["K", "4e", 0, 0.3333, 0.25], ["Ga", "4e", 0, 0.6902, 0.25], ["Np", "4a", 0, 0, 0], ["O", "4e", 0, 0.0634, 0.25], ["O", "8f", 0.0889, 0.198, 0.6097], ["O", "8f", 0.2052, 0.4304, 0.9008]], "relaxed_in": "r²SCAN", "starting_structure": "a calculated one from the Alexandria database"}, "ground_state": {"method": "r²SCAN", "program": "dft", "energy_above_hull_meV_per_atom": 81, "magnetic_order": "antiferromagnetic"}, "notes_on_the_results": {"notes": ["Holes: 2400 mₑ along c, 63000 normal to the bc plane and 73000 along b, with a harmonic mean of 6800. Their density-of-states mass, with all bands and valleys, is 43.4 mₑ. Two bands of one spin meet at the edge, to within 5 meV.", "The gap of these bands, 1.87 eV, is well under HSE06's, 3.60, so their edges may be other states than the real ones, or have other shapes.", "The magnetic cell is twice as large as the crystal's primitive cell. That folds the bands, so the next band can be the same one, brought from another wavevector.", "The remaining notes are on the crystal's structure and ground state.", "The ground state's band edges weren't searched for again with spin–orbit coupling, so its gap with that may be too wide."], "on_the_method": {"known_error": "We have no test on magnets or on bands as narrow as its electrons' and holes', whose masses depend strongly on the functional, and whose real carriers often hop as small polarons."}}, "run_times": {"this_property": ["r²SCAN single point with band energies, 6 runs (32 atoms, 80 k-points, spin-polarised): from 64 s (bands at 1 k-point) to 6.5 min (bands at 320 k-points) on 16 vCPUs (Intel Xeon), summing to 21 min.", "BoltzTraP2, band interpolation and Boltzmann transport (32 atoms, 20 bands, 291 irreducible k-points): 8 s on 4 vCPUs (Intel Xeon).", "Together these used 5.6 vCPU-hours."]}}